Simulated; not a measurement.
{"formula": "Zr4CoAu", "space_group": "P4/mmm", "property": "Bader charges", "method": {"name": "r²SCAN, with Bader's analysis of the density", "program": "our DFT code", "known_error": "In our tests on over 100 crystals, our DFT code's and VASP's mean charges of an element differed by 0.01 e in the median, and by about 0.3 e at most, in perchlorates, where our DFT code's match a calculation with all the electrons."}, "notes": ["Sites are numbered by element in the order of the structure's list, and are given only where an element's atoms differ by 0.05 e or more.", "A Bader charge is not an oxidation state: in a salt it's usually smaller, and in an alloy it also counts how the atoms share the space.", "Our own script averages the atoms' charges, and gives any maximum of the density on a bond between two like atoms of a non-metal or metalloid to those atoms.", "Electrons between the atoms, as in an electride, count as an atom's unless the density has a maximum there.", "The values leave out spin–orbit coupling.", "The remaining notes are on the crystal's structure and ground state.", "r²SCAN puts the magnetic metals Cr, Fe and Co too low in energy beside many of their compounds, so one that has been made can seem unstable, most of all where that element is among its competing phases.", "r²SCAN can give a metal moments that are too large, or that the real one lacks, and can choose the wrong order."], "caution": "The crystal's structure or ground state is in some doubt; see the notes after the results.", "structure": {"cell": {"a": 3.235, "c": 11.4}, "sites": [["Zr", "2g", 0, 0, 0.3311], ["Zr", "2h", 0.5, 0.5, 0.142], ["Co", "1a", 0, 0, 0], ["Au", "1d", 0.5, 0.5, 0.5]], "relaxed_in": "r²SCAN", "starting_structure": "a guess, made by putting other elements into a structure that a learned potential had relaxed, and scaling its cell"}, "values": {"mean_charges_e": {"Zr": 0.7, "Co": -1.38, "Au": -1.43}, "charges_of_unlike_sites_e": {"Zr1": 0.54, "Zr2": 0.87}, "mean_basin_volumes_Å3": {"Zr": 18.6, "Co": 19.8, "Au": 25.2}}, "ground_state": {"method": "r²SCAN", "program": "our DFT code", "energy_above_hull_meV_per_atom": 31, "magnetic_order": "antiferromagnetic", "kind_of_order_is_decided_in_this_method": false}, "notes_on_the_results": {"notes": ["The remaining notes are on the crystal's structure and ground state.", "The magnetic order is undecided, since the lowest states are too close to rank with confidence."]}, "run_times": {"this_property": ["Our DFT code, r²SCAN single point with Bader charges (12 atoms, 484 k-points, spin-polarised): 16 s on 16 vCPUs (AMD EPYC)."]}}